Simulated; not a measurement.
{"formula": "ZnSc2O4", "space_group": "Fd-3m", "property": "Seebeck coefficient against doping and temperature", "of": {"carriers": "electrons"}, "method": {"name": "Boltzmann equation at a constant relaxation time, on r²SCAN's bands with spin–orbit coupling", "program": "The DFT code and BoltzTraP2 26.3.1"}, "notes": ["BoltzTraP2 interpolated the bands from 52 k-points that symmetry leaves distinct, and misses further points near the edges by about 1 meV.", "Each mass is that of one parabolic band with as many electrons and the same conductivity or Seebeck coefficient.", "While one sign of carrier conducts, the coefficient depends on how the relaxation time changes with energy, and not on its length. The second set of values has scattering in proportion to the density of states, which in doped crystals missed measurements by more, nearly always falling short, and sometimes had the wrong sign.", "Doping only moves the Fermi level in the static crystal's bands, which is crude at 10²¹ per cm³. Phonon drag and polarons are left out, and whether the crystal can be so doped or so heated isn't calculated.", "The remaining notes are on the crystal's structure and ground state.", "The gap in r²SCAN is typically 20 to 30% too narrow, by our tests."], "caution": "Some of these results are doubtful; see the notes after them.", "values": {"net_doping_per_cm3": [1e+18, 1e+19, 1e+20, 1e+21], "seebeck_coefficient_microvolt_per_K": {"300 K": [-399, -209, -67, null], "600 K": [-490, -295, -123, null], "900 K": [-547, -350, -168, null]}, "seebeck_coefficient_with_scattering_by_density_of_states_microvolt_per_K": {"300 K": [-347, -163, -39, null], "600 K": [-437, -243, -79, null], "900 K": [-488, -292, -113, null]}, "conductivity_over_relaxation_time_1e18_per_ohm_m_s": {"300 K": [0.057, 0.56, 5.1, null], "600 K": [0.053, 0.53, 4.9, null], "900 K": [0.05, 0.5, 4.7, null]}, "fermi_level_above_the_conduction_band_bottom_eV": {"300 K": [-0.05, 0.02, 0.15, null], "600 K": [-0.17, -0.04, 0.13, null], "900 K": [-0.3, -0.12, 0.1, null]}, "conductivity_mass_in_electron_masses": {"300 K": [0.5, 0.5, 0.55, null], "600 K": [0.53, 0.53, 0.57, null], "900 K": [0.56, 0.57, 0.6, null]}, "seebeck_mass_in_electron_masses": {"300 K": [0.48, 0.48, 0.5, null], "600 K": [0.49, 0.49, 0.5, null], "900 K": [0.5, 0.51, 0.52, null]}, "highest_power_factor_over_relaxation_time_1e10_W_per_m_K2_s": {"300 K": 2.8, "600 K": 7.6, "900 K": 16}, "doping_at_that_power_factor_per_cm3": {"300 K": 3e+19, "600 K": 8e+19, "900 K": 9e+20}, "seebeck_coefficient_at_that_power_factor_microvolt_per_K": {"300 K": -137, "600 K": -135, "900 K": -75}, "with_a_coefficient_of_at_least_100_microvolt_per_K": {"highest_power_factor_over_relaxation_time_1e10_W_per_m_K2_s": {"900 K": 14}, "doping_at_that_power_factor_per_cm3": {"900 K": 2e+20}, "seebeck_coefficient_at_that_power_factor_microvolt_per_K": {"900 K": -131}}, "gap_of_these_bands_eV": 3.66}, "structure": {"origin_choice": 2, "cell": {"a": 8.727}, "sites": [["Zn", "8a", 0.125, 0.125, 0.125], ["Sc", "16d", 0.5, 0.5, 0.5], ["O", "32e", 0.2587, 0.2587, 0.2587]], "relaxed_in": "r²SCAN", "starting_structure": "a calculated one from the Open Quantum Materials Database"}, "ground_state": {"method": "r²SCAN", "program": "dft", "energy_above_hull_meV_per_atom": 41, "magnetic_order": "none"}, "notes_on_the_results": {"notes": ["The bands have a gap of 3.66 eV, against a gap of 3.66 eV without spin–orbit coupling.", "Within 0.3 eV of their bottom, the conduction bands have minima at Γ (one valley).", "A null Seebeck coefficient at one doping is where the Fermi level would lie over 0.5 eV beyond the gap, which wasn't calculated.", "The highest power factor is sought among the dopings of 10¹⁷ to 10²¹ per cm³ that give the coefficient the carriers' own sign, and leave the Fermi level within 0.5 eV of the gap. At 900 K it is still rising at one of those limits. At 900 K its coefficient is under 100 μV/K in size, so the carriers' own conduction of heat would leave a poor thermoelectric."], "on_the_method": {"known_error": "In our only tests with gaps over 1 eV in r²SCAN, on three oxides and TiCoSb, whose gaps reach 2.2 eV, it fell short of all 14 measured coefficients, typically by a third."}}, "run_times": {"this_property": ["r²SCAN+SOC single point with band energies, 3 runs (14 atoms, 4×4×4 k-mesh): from 7 s (bands at 10 k-points) to 18 s (bands at 50 k-points) on 16 vCPUs (AMD EPYC), summing to 36 s.", "BoltzTraP2, band interpolation and Boltzmann transport (14 atoms, 12 bands, 52 irreducible k-points): 6 s on 4 vCPUs (Intel Xeon).", "BoltzTraP2, band interpolation and search for valleys (14 atoms, 12 bands, 52 irreducible k-points): 3 s on 4 vCPUs (AMD EPYC).", "Together these used 10 vCPU-minutes."]}}